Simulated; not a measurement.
{"property": "core-level binding energies and their shifts (XPS)", "surface": "bare Al(111)", "species": "What this step leaves on the surface.", "step": "Dissociative adsorption, on bare Al(111): TiCl₄ dissociates at its bond to Cl", "equation": "TiCl₄ → TiCl₃* + Cl*", "notation": "A star marks what is bound to the surface.", "molecules": ["TiCl₄, titanium tetrachloride"], "structure_from": "r²SCAN+rVV10 in our DFT code relaxed it, after a search with a learned potential. In that functional the step's energy is -0.96 eV, where a negative one is downhill. That doesn't show that the step occurs, and the product may have lower forms.", "series": ["Core levels after a step on several surfaces: TiCl₄ dissociates at its bond to Cl, changing the surface", "Core levels after a step on bare Al(111): MCl₄ dissociates at its bond to Cl, changing the central atom M", "Core levels after a step on bare Al(111): TiL₄ dissociates at its bond to L, changing the ligand L", "Core levels after a step on bare Al(111): TiCl₄ loses one Cl after another, the first as it arrives from the gas, changing the number of ligands already lost"], "slab": "The slab was cut from the bulk crystal, with 4 atomic layers. The lowest 2 are held at the bulk's places. Here its cell has 64 Al, Ti and 4 Cl in all, on 1.10 nm², which makes 0.91 of the added species per nm².", "definition": "A binding energy is the energy that takes one electron out of that atom's core shell, with the other electrons relaxed and the nuclei held, as in the main line of an X-ray photoelectron spectrum (XPS). It counts from the Fermi level. For a shift from a gas, the clean face's work function is added. A shift is this line less the other, so that a positive one is a higher binding energy. Its initial-state part is the change in the depth of the shell's Kohn–Sham level without a hole, and its final-state part is the rest, which is negative where the hole is better screened. Satellites, multiplets and vibrations are left out.", "method": "Plane-wave PAW DFT in VASP 6.6.1, in r²SCAN, RPBE and PBEsol, all on that one structure, with a cutoff of 450 eV, real-space projectors, Gaussian smearing of 0.15 eV, a Γ-centred 3×3 mesh, and the Coulomb kernel cut off across the vacuum. The PAW files are Al_GW, Ti_sv and Cl_GW. Each energy is the difference of two self-consistent total energies, with and without the hole (ΔSCF). The hole is spherical and has no spin, and the rest of the core is frozen. The runs are spin-polarised, with a free moment. The electron goes to the Fermi level. Our own classical correction, for a charge and its mirror image with the calculated dipole, takes out the repulsion of the hole's periodic images. Where a run lost the species' moment, it was started again with a moment held at first and then freed, and the lower state is used, unless that start failed or strongly magnetised the slab. Charges are Bader's, from critic2, and count the hole's own. They're only a rough guide to a shift, since a hole makes its atom's basin swell, and the border between two atoms of one element moves easily. So a species' gain of Bader electrons overstates what the hole draws from the slab, most of all where its atom is bonded to the surface. A bond here is a distance within about 0.4 Å of the sum of two covalent radii.", "scale": "The calculation gives only differences, so each functional is made to match one measured line of each element, which no shift depends on: Ti 2p3/2 at 453.8 eV from the Fermi level in titanium (as given by the X-Ray Data Booklet); Cl 2p3/2 at 207.39 eV in HCl gas (as given by Beach, 1985); Al 2p3/2 at 72.7 eV from the Fermi level in aluminium (as given by Preobrajenski et al., 2021).", "known_errors": "Our lab check was on faces of metals, clean and with atoms or small molecules. r²SCAN missed 19 measured shifts of the substrate's own top atoms by 0.07 eV on average, or 20% of their mean size (RPBE by 0.06 eV and PBEsol by 0.06 eV), and by 0.1 at most, and had the right sign in 15 of the 15 of 0.2 eV or more. It missed 34 binding energies by 0.20 eV on average, or 0.05% (RPBE by 0.26 eV and PBEsol by 0.27 eV), and by 0.7 at most. In a change of those from one species or surface to another it missed by 0.29 eV, or 23% of the changes' mean size. That met our own marks. It had no case like this one, with such a species on this sort of substrate, so these values' errors may be larger. A transition metal's own line in a compound is less sure: r²SCAN missed 6 measured shifts of Ti, Cr, Fe and Co between gases by 0.45 eV on average, or 18% (HSE06 by 0.30 eV). The scale of Ti is set in a metallic crystal, and carries over to other materials less well. On such scales r²SCAN's binding energies of gases were off from measurements by -0.1 to +0.1 eV for Sn, -1.2 to -0.3 eV for Ti, -1.1 to -0.3 eV for Cr, +0.3 to +0.4 eV for Fe and +0.2 to +0.9 eV for Co (at most 0.3%), and no other element was tested. A distance between such a line and another element's has that error too, and shifts between like compounds should be surer. On the molecules by which we chose the PAW files, r²SCAN's shifts differed on average from those of all-electron PySCF, whose whole core relaxes, by 0.09 eV for Ti (3%; 3 molecules; 0.10 eV in the final-state part alone), 0.09 eV for Cl (3%; 7 molecules; 0.03 eV in the final-state part alone) and 0.15 eV for Al (6%; 6 molecules; 0.09 eV in the final-state part alone). In tests on Al, Cu or Ru, a line moved by 0.02 eV on average and 0.07 at most with the holes twice as far apart, at the same coverage (6 holes, in PBEsol); by 0.01 eV on average and 0.02 at most with a finer k-mesh (6 holes, in PBEsol); by 0.04 eV on average and 0.14 at most with a cutoff of 600 eV and exact projectors (6 holes, in r²SCAN). At the top of a tall species the holes' distance moved one by 0.11 eV. No thicker slab of a metal was tested. No shift of a surface species from a free molecule was checked against measurements, and such a one also has the error of the face's vacuum level. The lines are for this coverage, and include the field of the species in the other cells. In three PBEsol tests outside metals, a quarter of the coverage moved a line by 0.14 to 0.37 eV, or 14 to 27% of the species' change to the vacuum level. A line also depends on its structure: bonds 0.02 Å shorter moved one molecule's Hf 4f by 0.22 eV.", "substrate": {"about": "Its own lines are of a hole in a supercell of 64 atoms of the bulk crystal, at the slab's calculated lattice. The scales' crystals have lattices of their own, so even a pure metal's line can differ a little from the one that sets its scale.", "binding_energy_eV": {"Al 2p3/2": {"r²SCAN": 72.65, "RPBE": 72.64, "PBEsol": 72.64}}, "clean_face's_work_function_eV": {"r²SCAN": 4.07, "RPBE": 3.97, "PBEsol": 4.1}, "work_function_with_the_species_in_r²SCAN_eV": 4.82}, "lines": [{"line": "Ti 2p3/2", "atom": "Ti1", "which_is": "Ti in Cl3Ti, bonded to 3 Cl, and to 4 Al of the surface", "atoms_like_it_with_itself": 1, "bond_lengths_ang": {"Cl": [2.25, 2.33, 2.34], "surface Al": [2.6, 2.82, 3.02, 3.09]}, "height_over_the_clean_face's_outermost_heavy_atom_ang": 2.2, "doubt": "So cases with and without spin compare poorly.", "binding_energy_eV": {"r²SCAN": 453.84, "RPBE": 454.22, "PBEsol": 454.28}, "shifts": [{"from": "free TiCl4's Ti bonded to 4 Cl", "eV": {"r²SCAN": -7.05, "RPBE": -6.41, "PBEsol": -6.17}, "initial-state_part_in_r²SCAN_eV": -2.39, "final-state_part_in_r²SCAN_eV": -4.66}], "in_r²SCAN": {"bader_charge_without_and_with_the_hole_e": [1.3, 1.02], "species'_gain_of_bader_electrons_with_the_hole": 1.28, "moment_without_and_with_the_hole_muB": [0.0, 2.35], "correction_for_the_hole's_images_already_included_eV": -0.01}}, {"line": "Cl 2p3/2", "atom": "Cl2", "which_is": "Cl, bonded to Al of the surface", "atoms_like_it_with_itself": 1, "bond_lengths_ang": {"surface Al": [2.19]}, "height_over_the_clean_face's_outermost_heavy_atom_ang": 2.5, "binding_energy_eV": {"r²SCAN": 198.11, "RPBE": 198.14, "PBEsol": 198.19}, "shifts": [{"from": "free TiCl4's Cl bonded to Ti", "eV": {"r²SCAN": -3.84, "RPBE": -3.8, "PBEsol": -3.74}, "initial-state_part_in_r²SCAN_eV": -1.77, "final-state_part_in_r²SCAN_eV": -2.07}], "in_r²SCAN": {"bader_charge_without_and_with_the_hole_e": [-0.82, -0.1], "species'_gain_of_bader_electrons_with_the_hole": 0.42, "correction_for_the_hole's_images_already_included_eV": -0.02}}, {"line": "Cl 2p3/2", "atom": "Cl3", "which_is": "Cl in Cl3Ti, bonded to Ti, and to Al of the surface", "atoms_like_it_with_itself": 2, "bond_lengths_ang": {"Ti": [2.33], "surface Al": [2.55]}, "height_over_the_clean_face's_outermost_heavy_atom_ang": 2.7, "binding_energy_eV": {"r²SCAN": 198.95, "RPBE": 198.96, "PBEsol": 199.01}, "shifts": [{"from": "free TiCl4's Cl bonded to Ti", "eV": {"r²SCAN": -3.01, "RPBE": -2.99, "PBEsol": -2.92}, "initial-state_part_in_r²SCAN_eV": -0.64, "final-state_part_in_r²SCAN_eV": -2.37}], "in_r²SCAN": {"bader_charge_without_and_with_the_hole_e": [-0.73, -0.1], "species'_gain_of_bader_electrons_with_the_hole": 0.64, "range_of_the_like_atoms'_initial-state_shifts_from_this_one_eV": [0.0, 0.07], "correction_for_the_hole's_images_already_included_eV": -0.02}}, {"line": "Cl 2p3/2", "atom": "Cl4", "which_is": "Cl in Cl3Ti, bonded to Ti", "atoms_like_it_with_itself": 1, "bond_lengths_ang": {"Ti": [2.25]}, "height_over_the_clean_face's_outermost_heavy_atom_ang": 3.0, "binding_energy_eV": {"r²SCAN": 198.35, "RPBE": 198.39, "PBEsol": 198.46}, "shifts": [{"from": "free TiCl4's Cl bonded to Ti", "eV": {"r²SCAN": -3.61, "RPBE": -3.56, "PBEsol": -3.47}, "initial-state_part_in_r²SCAN_eV": -1.27, "final-state_part_in_r²SCAN_eV": -2.34}], "in_r²SCAN": {"bader_charge_without_and_with_the_hole_e": [-0.61, -0.01], "species'_gain_of_bader_electrons_with_the_hole": 0.72, "correction_for_the_hole's_images_already_included_eV": -0.03}}, {"line": "Al 2p3/2", "atom": "Al5", "which_is": "surface Al bonded to 6 Al, and to Cl and Ti of the species", "atoms_like_it_with_itself": 1, "bond_lengths_ang": {"Al": [2.8, 2.83, 2.85, 2.85, 2.86, 2.86], "species Cl": [2.5], "species Ti": [3.09]}, "height_over_the_clean_face's_outermost_heavy_atom_ang": 0.3, "binding_energy_eV": {"r²SCAN": 73.12, "RPBE": 73.13, "PBEsol": 73.13}, "shifts": [{"from": "the substrate's own line", "eV": {"r²SCAN": 0.47, "RPBE": 0.48, "PBEsol": 0.48}, "initial-state_part_in_r²SCAN_eV": 0.51, "final-state_part_in_r²SCAN_eV": -0.04}], "in_r²SCAN": {"bader_charge_without_and_with_the_hole_e": [0.5, -0.72], "correction_for_the_hole's_images_already_included_eV": 0.0}}, {"line": "Al 2p3/2", "atom": "Al6", "which_is": "surface Al bonded to 7 Al, and to Cl and Ti of the species", "atoms_like_it_with_itself": 1, "bond_lengths_ang": {"Al": "2.79 to 3.00", "species Cl": [2.55], "species Ti": [3.02]}, "height_over_the_clean_face's_outermost_heavy_atom_ang": 0.2, "binding_energy_eV": {"r²SCAN": 73.07, "RPBE": 73.08, "PBEsol": 73.08}, "shifts": [{"from": "the substrate's own line", "eV": {"r²SCAN": 0.42, "RPBE": 0.43, "PBEsol": 0.44}, "initial-state_part_in_r²SCAN_eV": 0.46, "final-state_part_in_r²SCAN_eV": -0.04}], "in_r²SCAN": {"bader_charge_without_and_with_the_hole_e": [0.43, -0.79], "correction_for_the_hole's_images_already_included_eV": 0.0}}, {"line": "Al 2p3/2", "atom": "Al7", "which_is": "surface Al bonded to 6 Al, and to Cl of the species", "atoms_like_it_with_itself": 1, "bond_lengths_ang": {"Al": [2.81, 2.84, 2.86, 2.86, 2.87, 2.87], "species Cl": [2.19]}, "height_over_the_clean_face's_outermost_heavy_atom_ang": 0.3, "binding_energy_eV": {"r²SCAN": 73.06, "RPBE": 73.07, "PBEsol": 73.06}, "shifts": [{"from": "the substrate's own line", "eV": {"r²SCAN": 0.41, "RPBE": 0.42, "PBEsol": 0.42}, "initial-state_part_in_r²SCAN_eV": 0.31, "final-state_part_in_r²SCAN_eV": 0.1}], "in_r²SCAN": {"bader_charge_without_and_with_the_hole_e": [0.83, -0.41], "correction_for_the_hole's_images_already_included_eV": 0.0}}, {"line": "Al 2p3/2", "atom": "Al8", "which_is": "surface Al bonded to 9 Al, and to Ti of the species", "atoms_like_it_with_itself": 2, "bond_lengths_ang": {"Al": "2.74 to 2.92", "species Ti": [2.6]}, "height_over_the_clean_face's_outermost_heavy_atom_ang": -0.1, "binding_energy_eV": {"r²SCAN": 72.36, "RPBE": 72.41, "PBEsol": 72.42}, "shifts": [{"from": "the substrate's own line", "eV": {"r²SCAN": -0.29, "RPBE": -0.23, "PBEsol": -0.22}, "initial-state_part_in_r²SCAN_eV": -0.34, "final-state_part_in_r²SCAN_eV": 0.05}], "in_r²SCAN": {"bader_charge_without_and_with_the_hole_e": [0.07, -1.58], "correction_for_the_hole's_images_already_included_eV": 0.0}}], "agreement_of_the_functionals": {"shifts_whose_sign_they_agree_on": 8, "shifts_whose_sign_they_disagree_on": 0, "their_mean_span": "0.17 eV, or 7% of the shifts' mean size"}, "clean_face's_top_atoms'_binding_energies_in_r²SCAN_eV": ["Al bonded to 9 Al, 0.0 Å deep: 72.58", "Al bonded to 12 Al, 2.3 Å deep: 72.63"], "structure": {"about": "In Å, with z along the outward normal. The atoms with lines are numbered, and the rest of the species and the slab's nearest atoms follow.", "cell_ang": [[11.281, 0.0, 0.0], [-5.641, 9.77, 0.0], [0.0, 0.0, 20.0]], "atoms": ["Ti1 0.00 0.00 0.00", "Cl2 -4.29 -0.06 0.36", "Cl3 -0.70 2.14 0.58", "Cl4 2.10 -0.01 0.82", "Al5 -0.24 -2.44 -1.89", "Al6 -0.25 2.32 -1.92", "Al7 -4.47 -0.07 -1.82", "Al8 1.25 -0.06 -2.28", "Cl -0.67 -2.17 0.57", "Al 2.61 0.76 -4.51", "Al 1.17 -1.71 -4.48", "Al 4.03 -0.08 -2.22", "Al -0.22 0.77 -4.49", "Al -1.66 -0.05 -2.28", "Al 2.60 -2.53 -2.21", "Al 2.62 2.41 -2.20", "Al 1.16 4.78 -2.17", "Al -3.07 -2.53 -2.24", "Al 1.16 -4.90 -2.17", "Al -1.64 4.80 -2.18", "Al -1.64 -4.91 -2.19", "Al -5.88 -2.53 -2.21", "Al -5.87 2.40 -2.20", "Al -3.10 2.42 -2.24", "Al -1.61 -1.71 -4.48", "Al -1.62 3.17 -4.48", "Al 1.17 3.17 -4.47", "Al -5.84 0.73 -4.46", "Al -0.23 -4.12 -4.47", "Al -4.46 -1.67 -4.48", "Al -3.08 0.74 -4.48"]}, "run_times": ["the ground state of a slab in VASP, in PBEsol and then RPBE and then r²SCAN (69 atoms): 1,038 s on 16 vCPUs (AMD EPYC).", "the ground state of a slab in VASP, in r²SCAN and then RPBE and then PBEsol (69 atoms): 1,178 s on 16 vCPUs (Intel Xeon).", "a core hole of a slab in VASP, in PBEsol and then RPBE and then r²SCAN, 8 runs (69 atoms): 727 to 2,362 s each on 16 vCPUs (AMD EPYC, Intel Xeon)."]}